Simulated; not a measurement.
{"formula": "Sn3N4", "space_group": "Fd-3m", "property": "relaxed structure and ground state", "method": {"name": "AM05", "program": "VASP 6.6.1", "in_general": "The crystal is relaxed with density functional theory in VASP, a plane-wave PAW code, using AM05, a GGA functional, with spin. DFT starts from a learned potential's guess (PET-MAD or PET-OMat) where that lies near the starting structure, and from the starting structure too where the guess goes far. A few collinear magnetic orders are tried wherever a moment survives, and the relaxation keeps the starting symmetry unless such an order lowers it. All this is at 0 K, for perfectly ordered crystals, without zero-point energy, spin–orbit coupling, a Hubbard U or long-range dispersion forces. VASP gives the energies, forces and stresses, and our own optimiser moves the atoms and the cell, with the stress corrected for the finite cutoff.", "caveats": ["H₂ and N₂ may have been run in smaller boxes in this functional, which moves their energies by about 4 and 3 meV per atom."]}, "values": {"volume_Å3_per_atom": 13.17, "density_g_per_cm3": 7.42, "formation_energy_eV_per_atom": 0.155, "band_gap_eV": 0.55, "least_direct_gap_eV": 0.55, "magnetic_order": "none"}, "structure": {"origin_choice": 2, "cell": {"a": 9.035}, "sites": [["Sn", "8a", 0.125, 0.125, 0.125], ["Sn", "16d", 0.5, 0.5, 0.5], ["N", "32e", 0.2589, 0.2589, 0.2589]], "relaxed_in": "AM05", "starting_structure": "a calculated one from the Materials Project", "before_relaxation": {"space_group": "Fd-3m", "origin_choice": 2, "cell": {"a": 9.048}, "sites": [["Sn", "8a", 0.125, 0.125, 0.125], ["Sn", "16d", 0.5, 0.5, 0.5], ["N", "32e", 0.259, 0.259, 0.259]]}}, "notes_on_the_results": {"notes": ["Relaxed Sn₃N₄: space group Fd-3m, 14 atoms in the primitive cell, 13.17 Å³ per atom, 7.42 g/cm³", "Neighbours: Sn1 has 4 N at 2.10 Å [SnN₄ tetrahedron]. Sn2 has 6 N at 2.18 Å [SnN₆ octahedron, angles 86 to 94°]. N has 4 Sn (1 at 2.10 and 3 at 2.18 Å). The shortest Sn–Sn distance is 3.19 Å.", "Formation energy: 0.155 eV per atom, from grey Sn (space group Fd-3m) and N₂ molecules.", "Magnetism: no moments survive from a start with parallel spins.", "Band gap (AM05): 0.55 eV, direct, at Γ."]}, "run_times": {"this_calculation": ["VASP, AM05 single point, 2 runs (14 atoms): 46 s (3×3×3 k-mesh, spin-polarised, light settings) and 49 s (5×5×5 k-mesh) on 16 vCPUs.", "The learned potential PET-OMat, finite-difference Hessian to precondition DFT's relaxation (14 atoms): 13 s on 4 vCPUs (AMD EPYC).", "VASP, AM05 relaxation (14 atoms, 4×4×4 k-mesh, 3 steps): 89 s on 16 vCPUs (Intel Xeon).", "VASP, AM05 single point with band energies (14 atoms, 5×5×5 k-mesh, bands at 49 k-points): 2.2 min on 16 vCPUs (AMD EPYC).", "Together these used 86 vCPU-minutes."]}}